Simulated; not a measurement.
{"title": "A matched pair for the selective deposition of Ru: Ru(EtCp)₂, with aniline as the inhibitor, on Ru(0001) and on SiOCH", "precursor": "Ru(EtCp)₂ [bis(ethylcyclopentadienyl)ruthenium]", "inhibitor": "aniline", "co-reactant": "H₂ [hydrogen]", "series": ["Selective deposition: Ru(EtCp)₂ [bis(ethylcyclopentadienyl)ruthenium], after aniline, on two surfaces. The first is each member in turn, and the second is methylated amorphous SiO₂ (a model of SiOCH), with 2.8 Si–CH₃ and 1.4 OH per nm²", "Selective deposition: each precursor, after aniline, on two surfaces. The first is bare Ru(0001), and the second is methylated amorphous SiO₂ (a model of SiOCH), with 2.8 Si–CH₃ and 1.4 OH per nm²", "Selective deposition: Ru(EtCp)₂ [bis(ethylcyclopentadienyl)ruthenium], after each inhibitor, on two surfaces. The first is bare Ru(0001), and the second is methylated amorphous SiO₂ (a model of SiOCH), with 2.8 Si–CH₃ and 1.4 OH per nm²", "Selective deposition: Ru(EtCp)₂ [bis(ethylcyclopentadienyl)ruthenium], after aniline, on two surfaces. The first is bare Ru(0001), and the second is each member in turn"], "method": "Plane-wave PAW DFT, on periodic slabs. Learned potentials quenched any glass and proposed the poses and paths, and r²SCAN+rVV10 refined the lowest, so it gives the structures, bond lengths and charges. The other functionals' energies are single points on those structures, with hybrids only where the slab has a gap. A lower pose or path may exist, and only a few sorts of first reaction were searched. On a layer those were up to three sorts at what is left of the surface, and one attack on the inhibitor.", "known_errors": "Such calculations failed our test of whether they predict a measured selectivity. A kinetic rule, which we fixed beforehand, turned their energies into a call of growth on one surface, on the other, or with no selectivity. It was right for 22 of 50 published cases (44%), where always saying “no selectivity” is right for 25. Of the 25 selective cases it got 6 and had 3 backwards, and it called 9 of the other 25 selective. Where all the functionals agreed it was right for 19 of 38. On 24 further cases it got 11, as does that same guess. This tests the slabs, the energies and that rule together, and says nothing of any one energy's accuracy. The simpler comparisons of rates that are given here weren't tested themselves, and neither they nor the methods' agreement should be read as a forecast of whether or where a film grows. Each surface is one small, ideal patch, which is taken to stay as it is. A rate is that of the most reactive site that was found, however scarce, so a face with few such sites can seem as reactive as one with many. Steps, grain boundaries, dirt, later reactions, the precursor's decomposition in the gas and the growth of nuclei are left out, so a ratio of first steps' rates isn't a film's selectivity. This method's transition states missed our check against measurements: r²SCAN+rVV10 put 18 of 19, mostly of small molecules on silicon and metals, lower against the gas than experiments do, and was off by 0.38 eV on average (76% of their mean size, or 3.7 decades in a rate at 250 °C), and rev-vdW-DF2 by 0.30 eV (59%). A second check judged r²SCAN+rVV10's mean errors by pass marks that we fixed beforehand. Its measurements are mostly of small molecules, and its desorptions mostly of weakly bound ones, near 200 K. The 55 free-energy barriers to desorption from metals were 22% off, mostly too high, which passes, but is no better than guessing one value for all (rev-vdW-DF2 was 30% off, mostly too low, and misses). Without Au and Ag r²SCAN+rVV10's error is 32%, which would miss. The 31 on bare oxides and graphite were 18% off, which passes (rev-vdW-DF2 was 29% off, and misses). The 20 prefactors of desorption were 1.5 decades off, mostly too high, which only just passes, but is no better than guessing one value for all. The 16 free-energy barriers to a first reaction on metals were 26% off, mostly too low, which misses (rev-vdW-DF2 was 26% off, mostly too low, and misses). The 14 free-energy barriers to a layer's decomposition on metals were 51% off, mostly too high, which misses, and is no better than guessing one value for all (rev-vdW-DF2 was 50% off, and misses). The worst was four times too high, in a perfect layer that left its fragments no free site, and 3 more layers gave no value. The 10 chances that a precursor reacts at a collision were 4.2 decades off, too high in 8, which misses, and is no better than guessing one value for all (rev-vdW-DF2 was 4.0 decades off, too high in 8, and misses). About half of those references are our estimates from the dose that saturates a face, whereas the calculation is for its best site. The 12 chances that H₂ or CH₄ reacts at a collision with a metal were 1.6 decades off, too high in 12, which passes (rev-vdW-DF2 was 1.0 decades off, too high in 10, and passes). The 43 full layers' densities were 27% off, which misses. On metals the outcome was right for 42 of 43 molecules that react on heating, and 18 of 27 that leave whole, which misses. Another 5 of its slowest cases hadn't ended. No rate was checked for a precursor of Mo, Ru or Hf, on a native oxide, or for any precursor on a layer. The SiOCH slab may not be in its lowest form. ", "definitions": "Energies are electronic ones, in eV, with no zero-point term. A binding energy, a top and a reaction energy count from the surface and the molecule apart, and are negative where they lie lower. A reaction's top is its highest saddle, or what stands in for one, and its products may lie higher still. Its barrier is that top above the whole molecule's bound state, as it's given. No barrier was searched between that state and the gas or a path's start, so the desorption barrier is taken as the binding's size. A reaction's values are those of the site where its path was followed, and its product may lie lower at another. A table of the fastest reaction's rates takes each method's own fastest at each temperature. But on a layer each reaction's way in from the gas was followed too, and gives the top where it's the harder step. A layer's loss counts from the intact layer, with any co-reactant apart. It's that of one of the better-held molecules, so a weaker one may go sooner, and the last ones later. A method that has no value for it is given r²SCAN+rVV10's in the fates. Those and the uptakes are a freshly dosed layer's, before any co-reactant. A star marks what is bound to the surface, and ·H a molecule or ligand that has taken up a hydrogen.", "rates": {"about": "Rates are by transition-state theory, from each named method's energies on r²SCAN+rVV10's structures, with a value for each temperature. The spread is the range of the methods' logarithms. rev-vdW-DF2 and optB88-vdW are close kin, so their agreement shows little. Gases are ideal, with their translation, rigid rotation, symmetry number and spin. Calculated vibrations are r²SCAN+rVV10's harmonic ones, of the whole molecule and of the surface's light atoms that it engages. A small imaginary one counts as real, and any under 50 cm⁻¹ is raised to that. Estimated vibrations come from a rule of ours, which turns a gas's rigid motions into soft vibrations and is fitted to calculated ones, so their prefactors are only typical ones. On 919 calculated states, most of them outside that fit, it misses the free energy's thermal part by 12% on average (about 13-fold in a rate at 280 °C), and by far more with bulky ligands, so it's shifted to match a like calculated state where there is one. For a bulky precursor that is bonded or reacting on an insulator's layer, that shift instead comes from fits of ours to how tightly its structure is held, made on about 4,000 calculated states. With each face left out in turn, they miss those states' thermal part by 5% on average (about threefold in a rate at 250 °C). They're less sure in the most crowded states, and at a top that is no saddle. On a conductor's layer the same fits are used, and are less sure, since they were made on insulators. They're corrected there by half of their mean miss on the clean face, for that precursor or else for others. Every site is taken to cover 0.2 nm², to match the calculated one, to ignore its neighbours and to trap each molecule that strikes it while it's empty. Desorption follows from that by detailed balance. “At once” marks a constant over kT/h, about 10¹³ s⁻¹, where this theory fails and no spread is given. A reaction's rate is how fast an unreacted site is converted for good, if that were its only reaction. A product can fall back until its by-product leaves, or until a further step uses it up, which is assumed to take a second. Only the time that a site spends unreacted is counted, so a rate can exceed that step's. A layer's group that leaves as a molecule counts as lost only once it's in the gas. An H atom that splits off an arriving molecule on a metal is assumed not to return. The rate includes the wait for a molecule, so it can't exceed the collisions, and methods that all reach that limit may still differ on the barrier. Tunnelling, other conformers and a weakly bound molecule's free gliding are left out, so the spread isn't the whole error. These are single steps on an ideal face, and not rates of growth.", "celsius": [150, 250, 350], "pressures_Pa": {"precursor": 10, "inhibitor": 100, "co-reactant": 100}}, "surfaces": {"Ru(0001)": {"is": "bare Ru(0001)", "work_function_eV": {"r²SCAN+rVV10": 5.15}}, "SiOCH": {"is": "methylated amorphous SiO₂ (a model of SiOCH), with 2.8 Si–CH₃ and 1.4 OH per nm²", "note": "This is one patch of 1.5 nm² of one glass, whose sites differ from each other and from other patches'. It has strained small rings, and hollows about 5 Å deep. Its methyls are all on top, where a real low-k film also has them inside, and often pores.", "slab's_band_edges_from_the_vacuum_eV": {"r²SCAN+rVV10": {"highest_filled": -7.73, "lowest_empty": -1.43}, "HSE06-D3(BJ)": {"highest_filled": -8.57, "lowest_empty": -1.24}}}}, "precursor_on_the_clean_surfaces": {"Ru(0001)": {"cell": "1.01 nm², 64 atoms before the gas, 3×3 k-points and 510 eV", "doubts": ["Some of these results are doubtful; see the notes after them."], "whole_molecule": {"held_by": "3 bonds between its Ru and the face's Ru and 5 bonds between its C and the face's Ru", "shortest_distances_Å": {"its Ru to the face's Ru": 2.56, "its C to the face's Ru": 2.14}, "its_most_stretched_bond": "Ru–C, by 114%", "bader_charge_of_the_bound_molecule_e": -0.38, "binding_energy_eV": {"r²SCAN+rVV10": -3.15, "rev-vdW-DF2": -2.7, "optB88-vdW": -2.62, "spread": "0.53 eV (17%)"}, "vibrations": "calculated", "desorption": {"log10_prefactor_per_second_at_250_C": 18.1, "log10_rate_constant_per_second": {"r²SCAN+rVV10": [-20.3, -13.0, -8.0], "rev-vdW-DF2": [-15.0, -8.6, -4.3], "optB88-vdW": [-14.0, -7.9, -3.7], "spread": [6.3, 5.1, 4.3]}}}, "fastest_reaction_by_r²SCAN+rVV10_at_250_C": {"equation": "Ru(EtCp)₂ → C₁₄H₁₇Ru* + H*, by C–H scission", "doubts": ["Its top is the highest structure on the lowest way through all that DFT's search calculated, and may be no true saddle.", "Some of these results are doubtful; see the notes after them."], "sort": "scission of one of its C–H bonds", "lengths_at_its_top_Å": {"C–H, parting": 1.44}, "bader_charge_of_the_gas's_atoms_at_its_end_e": -0.59, "barrier_eV": {"r²SCAN+rVV10": 0.21, "rev-vdW-DF2": 0.18, "optB88-vdW": 0.22, "spread": "0.04 eV (19%)"}, "reaction_energy_eV": {"r²SCAN+rVV10": -3.94, "rev-vdW-DF2": -3.44, "optB88-vdW": -3.31, "spread": "0.63 eV (16%)"}, "vibrations": "calculated", "log10_prefactor_per_second_at_250_C": 13.0, "notes_on_the_results": {"doubts": ["An approximate top stands in for its transition state, so its rate is rough.", "On its path the molecule comes near its periodic image, so the values include that contact."]}}, "log10_rate_of_the_fastest_reaction_per_site_per_second": {"r²SCAN+rVV10": [4.2, 4.1, 4.1], "rev-vdW-DF2": [4.2, 4.1, 4.1], "optB88-vdW": [4.2, 4.1, 4.1], "spread": [0.0, 0.0, 0.0]}, "other_reactions": [{"equation": "Ru(EtCp)₂ → Ru(EtCp)* + EtCp*", "no_result": "DFT followed it, but its top, its product or its rate was unsound, so its values are left out. As calculated it wasn't clearly faster than those that are given, though it might be."}], "notes_on_the_results": {"doubts": ["The bound molecule comes within 2.3 Å of its periodic image, so its energy includes that contact.", "The bound molecule has a bond far longer than in the gas (Ru–C, by 114%), so it's only loosely called whole. Its binding, and the barriers that count from it, are those of a molecule that has already opened or partly come apart."]}}, "SiOCH": {"cell": "1.45 nm², 109 atoms before the gas, 1×1 k-points and 540 eV", "whole_molecule": {"held_by": "no bond or hydrogen bond, going by distances", "shortest_distances_Å": {"its C to the face's H": 2.1}, "bader_charge_of_the_bound_molecule_e": 0.03, "binding_energy_eV": {"r²SCAN+rVV10": -0.84, "rev-vdW-DF2": -0.77, "optB88-vdW": -1.1, "HSE06-D3(BJ)": -0.97, "ωB97M-V": -0.9, "spread": "0.33 eV (39%)"}, "vibrations": "calculated", "desorption": {"log10_prefactor_per_second_at_250_C": 17.3, "log10_rate_constant_per_second": {"r²SCAN+rVV10": [8.6, 10.3, 11.4], "rev-vdW-DF2": [9.3, 10.9, 11.9], "optB88-vdW": [5.5, 7.8, 9.3], "HSE06-D3(BJ)": [7.0, 9.0, 10.3], "ωB97M-V": [7.8, 9.6, 10.8], "spread": [3.8, 3.1, 2.6]}}}, "fastest_reaction_by_r²SCAN+rVV10_at_250_C": {"equation": "O–H* + Ru(EtCp)₂ → O–Ru(EtCp)* + EtCpH", "doubts": ["Some of these results are doubtful; see the notes after them."], "sort": "exchange of its EtCp with the face's O–H", "lengths_at_its_top_Å": {"O–H, parting": 1.24, "H–C, forming": 1.35, "Ru–O, forming": 2.17}, "barrier_eV": {"r²SCAN+rVV10": 2.02, "rev-vdW-DF2": 1.98, "optB88-vdW": 1.91, "HSE06-D3(BJ)": 2.21, "ωB97M-V": 2.35, "spread": "0.44 eV (22%)"}, "reaction_energy_with_the_by_product_in_the_gas_eV": {"r²SCAN+rVV10": 1.98, "rev-vdW-DF2": 1.89, "optB88-vdW": 1.57, "HSE06-D3(BJ)": 1.96, "ωB97M-V": 2.02, "spread": "0.45 eV (23%)"}, "desorption_barrier_of_the_by_product_eV": {"r²SCAN+rVV10": 1.73, "rev-vdW-DF2": 1.62, "optB88-vdW": 1.71, "HSE06-D3(BJ)": 1.57, "ωB97M-V": 1.57, "spread": "0.16 eV (9%)"}, "vibrations": "calculated", "log10_prefactor_per_second_at_250_C": 12.2, "notes_on_the_results": {"doubts": ["A stretch of its way has no located saddle, and a higher one may lie there."]}}, "log10_rate_of_the_fastest_reaction_per_site_per_second": {"r²SCAN+rVV10": [-18.6, -14.5, -11.5], "rev-vdW-DF2": [-17.8, -13.6, -10.9], "optB88-vdW": [-13.9, -10.6, -8.3], "HSE06-D3(BJ)": [-18.7, -14.3, -11.4], "ωB97M-V": [-19.5, -15.1, -12.5], "spread": [5.6, 4.5, 4.2]}}}, "inhibitor_on_the_clean_surfaces": {"Ru(0001)": {"cell": "1.01 nm², 64 atoms before the gas, 3×3 k-points and 510 eV", "whole_molecule": {"held_by": "3 bonds between its C and the face's Ru and 1 bond between its N and the face's Ru", "shortest_distances_Å": {"its C to the face's Ru": 2.15, "its N to the face's Ru": 2.21}, "its_most_stretched_bond": "C–C, by 4%", "bader_charge_of_the_bound_molecule_e": -0.29, "binding_energy_eV": {"r²SCAN+rVV10": -3.48, "rev-vdW-DF2": -3.03, "optB88-vdW": -2.75, "spread": "0.73 eV (21%)"}, "vibrations": "calculated", "desorption": {"log10_prefactor_per_second_at_250_C": 19.0, "log10_rate_constant_per_second": {"r²SCAN+rVV10": [-22.2, -14.3, -8.9], "rev-vdW-DF2": [-16.8, -10.0, -5.3], "optB88-vdW": [-13.5, -7.2, -3.0], "spread": [8.7, 7.1, 5.9]}}}, "fastest_reaction_by_r²SCAN+rVV10_at_250_C": {"equation": "aniline → NHPh* + H*, by N–H scission", "doubts": ["Some of these results are doubtful; see the notes after them."], "sort": "scission of its N–H bond", "lengths_at_its_top_Å": {"N–H, parting": 1.45}, "bader_charge_of_the_gas's_atoms_at_its_end_e": -1.01, "barrier_eV": {"r²SCAN+rVV10": 0.95, "rev-vdW-DF2": 0.91, "optB88-vdW": 0.94, "spread": "0.04 eV (4%)"}, "top_eV": {"r²SCAN+rVV10": -2.53, "rev-vdW-DF2": -2.12, "optB88-vdW": -1.8, "spread": "0.73 eV (29%)"}, "vibrations": "calculated and estimated", "log10_prefactor_per_second_at_250_C": 13.3, "notes_on_the_results": {"doubts": ["By r²SCAN+rVV10 at 250 °C its H could return within a second, so its rate holds only if that H is carried off.", "Its reaction energy is that of a lower form of the product, to which no way was calculated."]}}, "log10_rate_of_the_fastest_reaction_per_site_per_second": {"r²SCAN+rVV10": [4.1, 5.3, 5.3], "rev-vdW-DF2": [4.6, 5.3, 5.3], "optB88-vdW": [4.2, 5.3, 5.3], "spread": [0.5, 0.0, 0.0]}, "other_reactions": [{"equation": "aniline → C₆H₆N* + H*, by C–H scission", "r²SCAN+rVV10": {"top_eV": -2.55}}]}, "SiOCH": {"cell": "1.45 nm², 109 atoms before the gas, 1×1 k-points and 540 eV", "whole_molecule": {"held_by": "1 hydrogen bond between its N and the face's H and 1 hydrogen bond between its H and the face's O", "shortest_distances_Å": {"its N to the face's H": 1.87, "its H to the face's O": 2.24}, "bader_charge_of_the_bound_molecule_e": 0.06, "binding_energy_eV": {"r²SCAN+rVV10": -0.93, "rev-vdW-DF2": -0.91, "optB88-vdW": -1.13, "HSE06-D3(BJ)": -1.05, "ωB97M-V": -0.98, "spread": "0.22 eV (24%)"}, "vibrations": "calculated", "desorption": {"log10_prefactor_per_second_at_250_C": 17.6, "log10_rate_constant_per_second": {"r²SCAN+rVV10": [7.8, 9.7, 10.9], "rev-vdW-DF2": [8.1, 9.9, 11.1], "optB88-vdW": [5.4, 7.8, 9.3], "HSE06-D3(BJ)": [6.3, 8.5, 9.9], "ωB97M-V": [7.2, 9.2, 10.5], "spread": [2.7, 2.1, 1.8]}}}, "fastest_reaction_by_r²SCAN+rVV10_at_250_C": {"equation": "aniline → NHPh* + H*, by N–H scission, opening one of the face's Si–O bonds", "doubts": ["Some of these results are doubtful; see the notes after them."], "sort": "scission of its N–H bond", "lengths_at_its_top_Å": {"N–H, parting": 1.48, "O–Si, parting": 1.95, "H–O, forming": 1.08, "N–Si, forming": 1.84}, "bader_charge_of_the_gas's_atoms_at_its_end_e": -0.11, "barrier_eV": {"r²SCAN+rVV10": 1.51, "rev-vdW-DF2": 1.56, "optB88-vdW": 1.6, "HSE06-D3(BJ)": 1.48, "ωB97M-V": 1.52, "spread": "0.12 eV (8%)"}, "top_eV": {"r²SCAN+rVV10": 0.58, "rev-vdW-DF2": 0.65, "optB88-vdW": 0.48, "HSE06-D3(BJ)": 0.43, "ωB97M-V": 0.53, "spread": "0.22 eV (38%)"}, "vibrations": "calculated", "log10_prefactor_per_second_at_250_C": 12.2, "notes_on_the_results": {"doubts": ["By r²SCAN+rVV10 at 250 °C its product mostly falls back, so its rate rests on the assumed further step, and would be higher if that is quicker."]}}, "log10_rate_of_the_fastest_reaction_per_site_per_second": {"r²SCAN+rVV10": [-7.3, -8.1, -7.2], "rev-vdW-DF2": [-9.6, -8.7, -7.4], "optB88-vdW": [-7.5, -7.0, -5.9], "HSE06-D3(BJ)": [-6.1, -7.3, -6.7], "ωB97M-V": [-6.7, -7.5, -7.1], "spread": [3.5, 1.7, 1.5]}, "other_reactions": [{"equation": "OH* + aniline → NHPh* + H₂O", "r²SCAN+rVV10": {"top_eV": 0.83, "reaction_energy_with_the_by_product_in_the_gas_eV": 0.24}}]}}, "inhibitor_layers": {"Ru(0001)": {"form": "a layer of C₆H₆N from aniline, held by N–Ru and C–Ru bonds (aniline → C₆H₆N* + ½ H₂)", "molecules_in_the_cell": 3, "molecules_per_nm2": 1.9, "height_Å": 2.6, "bonds_to_the_face": {"N–Ru": {"for_each_molecule": 1.0, "mean_Å": 2.14}, "C–Ru": {"for_each_molecule": 4.7, "mean_Å": 2.28}}, "share_of_the_face_hidden_from_above": 0.74, "widest_opening_from_above_Å": 3.6, "widest_opening_with_one_missing_Å": 6.8, "energy_of_adding_the_first_eV": {"r²SCAN+rVV10": -2.85, "rev-vdW-DF2": -2.47, "optB88-vdW": -2.26, "spread": "0.59 eV (21%)"}, "loss_by_H₂": {"equation": "C₆H₆N* + H₂ → aniline + H*", "doubts": ["Some of these results are doubtful; see the notes after them."], "top_eV": {"rev-vdW-DF2": -0.07, "optB88-vdW": 0.04}, "note": "In r²SCAN+rVV10 its top is crossed far faster than this, and the rate is set by the escape of what leaves.", "reaction_energy_with_the_by_product_adsorbed_eV": {"rev-vdW-DF2": -0.86, "optB88-vdW": -0.77}, "reaction_energy_with_the_by_product_in_the_gas_eV": {"r²SCAN+rVV10": 1.84, "rev-vdW-DF2": 1.58, "optB88-vdW": 1.45, "spread": "0.39 eV (21%)"}, "vibrations": "calculated", "log10_rate_per_molecule_per_second": {"r²SCAN+rVV10": [-14.5, -9.3, -6.3], "rev-vdW-DF2": [-10.7, -6.8, -4.2], "optB88-vdW": [-9.2, -5.6, -3.2], "spread": [5.3, 3.7, 3.1]}, "notes_on_the_results": {"doubts": ["The layer is crowded, in that its weakest molecule gains 0.5 eV less than a lone one in r²SCAN+rVV10. Any one molecule's loss can relieve that, so a fast loss may only thin the layer."]}}}, "SiOCH": {"form": "a layer of C₆H₆N and H from aniline, held by N–Si bonds, in which each molecule has opened one of the face's own bonds (aniline → C₆H₆N* + H*)", "doubts": ["Some of these results are doubtful; see the notes after them."], "height_Å": 5.3, "bonds_to_the_face": {"N–Si": {"for_each_molecule": 1.0, "mean_Å": 1.73}}, "hydrogen_bonds": {"the face's O–H to its N": {"for_each_molecule": 0.2, "mean_Å": 1.81}}, "share_of_the_face_hidden_from_above": 0.88, "widest_opening_from_above_Å": 2.2, "widest_opening_with_one_missing_Å": 3.1, "face's_protons_left_in_the_cell": {"O–H": 8}, "energy_of_adding_the_first_eV": {"r²SCAN+rVV10": -0.95, "rev-vdW-DF2": -0.88, "optB88-vdW": -1.04, "HSE06-D3(BJ)": -1.04, "ωB97M-V": -0.98, "spread": "0.16 eV (17%)"}, "notes_on_the_results": {"doubts": ["By r²SCAN+rVV10 this form wouldn't be taken up in 100 s at 100 Pa and then stay for a second, between 100 and 300 °C, so the layer may not form.", "Its first molecule's energy is -0.95 eV in r²SCAN+rVV10, where the separate calculation of its reactions on the clean face gave -0.54, at another site or in another pose or cell.", "The layer with a hole lies 0.5 eV above the best packing of as many molecules, and one of its face's atoms is 3.3 Å from its place on the clean face. So the hole may be more reactive than a site that was never filled."]}}}, "precursor_on_a_full_layer": {"Ru(0001)": {"cell": "1.57 nm², with 139 atoms in the slab and its layer, 2×2 k-points and a cutoff of 510 eV", "not_searched": ["No further reaction was searched, since in the learned potential the precursor reacts freely with the face itself."], "whole_molecule": {"held_by": "no bond or hydrogen bond, going by distances", "shortest_distances_Å": {"its H to the face's Ru": 2.76}, "height_of_its_Ru_above_the_undisturbed_layer's_highest_heavy_atom_Å": 3.2, "bader_charge_of_the_bound_molecule_e": -0.05, "binding_energy_eV": {"r²SCAN+rVV10": -1.04, "rev-vdW-DF2": -0.87, "optB88-vdW": -1.16, "spread": "0.29 eV (28%)"}, "vibrations": "estimated", "desorption": {"log10_prefactor_per_second_at_250_C": 18.2, "log10_rate_constant_per_second": {"r²SCAN+rVV10": [7.2, 9.3, 10.8], "rev-vdW-DF2": [9.2, 11.0, 12.1], "optB88-vdW": [5.8, 8.2, 9.8], "spread": [3.4, 2.8, 2.3]}}}, "fastest_reaction_by_r²SCAN+rVV10_at_250_C": {"equation": "Ru(EtCp)₂ → C₁₄H₁₇Ru* + H*, by C–H scission", "doubts": ["Some of these results are doubtful; see the notes after them."], "sort": "scission of one of its C–H bonds", "lengths_at_its_top_Å": {"C–H, parting": 1.45}, "barrier_eV": {"r²SCAN+rVV10": 0.27, "rev-vdW-DF2": 0.42, "optB88-vdW": 0.59, "spread": "0.32 eV (119%)"}, "top_eV": {"r²SCAN+rVV10": -0.77, "rev-vdW-DF2": -0.44, "optB88-vdW": -0.57, "spread": "0.33 eV (43%)"}, "reaction_energy_eV": {"r²SCAN+rVV10": -1.58, "rev-vdW-DF2": -1.19, "optB88-vdW": -1.29, "spread": "0.39 eV (25%)"}, "vibrations": "estimated", "log10_prefactor_per_second_at_250_C": 12.8, "notes_on_the_results": {"doubts": ["By r²SCAN+rVV10 at 250 °C its H could return within a second, so its rate holds only if that H is carried off."]}}, "log10_rate_of_the_fastest_reaction_per_site_per_second": {"r²SCAN+rVV10": [4.2, 4.1, 4.1], "rev-vdW-DF2": [4.1, 3.7, 3.0], "optB88-vdW": [4.2, 4.1, 3.8], "spread": [0.1, 0.4, 1.1]}}, "SiOCH": "It wasn't calculated, since this layer isn't shown to stay at any of these temperatures, by any of the methods."}, "precursor_on_a_layer_with_one_molecule_missing": {"Ru(0001)": {"cell": "1.57 nm², with 126 atoms in the slab and its layer, 2×2 k-points and a cutoff of 510 eV", "not_searched": ["No further reaction was searched, since in the learned potential the precursor reacts freely with the face itself."], "whole_molecule": {"held_by": "bonding of its Ru to the face's Ru and bonding of its C to the face's Ru", "shortest_distances_Å": {"its C to the face's Ru": 2.17, "its Ru to the face's Ru": 2.52}, "height_of_its_Ru_above_the_undisturbed_layer's_highest_heavy_atom_Å": 0.0, "bader_charge_of_the_bound_molecule_e": -0.59, "binding_energy_eV": {"r²SCAN+rVV10": -1.99, "rev-vdW-DF2": -1.62, "optB88-vdW": -1.64, "spread": "0.37 eV (19%)"}, "vibrations": "estimated", "desorption": {"log10_prefactor_per_second_at_250_C": 19.0, "log10_rate_constant_per_second": {"r²SCAN+rVV10": [-4.4, 0.1, 3.1], "rev-vdW-DF2": [0.0, 3.7, 6.1], "optB88-vdW": [-0.2, 3.5, 6.0], "spread": [4.4, 3.6, 3.0]}}}, "fastest_reaction_by_r²SCAN+rVV10_at_250_C": {"equation": "Ru(EtCp)₂ → C₁₄H₁₇Ru* + H*, by C–H scission", "sort": "scission of one of its C–H bonds", "lengths_at_its_top_Å": {"C–H, parting": 1.45}, "barrier_eV": {"r²SCAN+rVV10": 0.37, "rev-vdW-DF2": 0.4, "optB88-vdW": 0.53, "spread": "0.16 eV (43%)"}, "top_eV": {"r²SCAN+rVV10": -1.63, "rev-vdW-DF2": -1.22, "optB88-vdW": -1.11, "spread": "0.52 eV (32%)"}, "reaction_energy_eV": {"r²SCAN+rVV10": -2.4, "rev-vdW-DF2": -1.94, "optB88-vdW": -1.83, "spread": "0.57 eV (24%)"}, "vibrations": "estimated", "log10_prefactor_per_second_at_250_C": 12.6}, "log10_rate_of_the_fastest_reaction_per_site_per_second": {"r²SCAN+rVV10": [4.2, 4.1, 4.1], "rev-vdW-DF2": [4.2, 4.1, 4.1], "optB88-vdW": [4.2, 4.1, 4.1], "spread": [0.0, 0.0, 0.0]}}, "SiOCH": "It wasn't calculated, since this layer isn't shown to stay at any of these temperatures, by any of the methods."}, "comparison": {"about": "These are calculated steps on ideal slabs, and no forecast of whether or where a film grows, even where the methods agree. A rule that we built on such steps called 22 of 50 published cases of selective deposition rightly (44%), where always saying “no selectivity” gets 25. What follows comes from the same states as the rates above. The precursor's uptake is how often an empty site gains it for at least a second. Where the bound molecule stays that long, every collision is assumed to count, less any that a calculated saddle before that state turns back. Otherwise it's the collisions times the chance of its likeliest reaction that leaves its central atom there. It has a range where a product can fall back or carry that atom off, or where the whole molecule, if it ignored its neighbours, would fill most sites but leaves within a second, as the further step that uses that state up takes a second or no time. Where r²SCAN+rVV10 has a by-product leave within that second, its calculated exit is the further step, and gives no range. By our own criterion the inhibitor stays where a lone molecule takes the layer's form within 100 s at 100 Pa, and then can't return to the gas within a second. A form that loses an H to a metal, or an acidic one to a bare metallic nitride's N or a metal's adsorbed O (whose hop to the metal is assumed), stays instead unless it's over 0.2 eV uphill in free energy, with that H adsorbed or gone as H₂ at 0.1 Pa, and always where we lack the H's energy. The layer is then taken to be complete, unless heat removes one of its molecules, or takes one over the top of a scission on a metal (other than a β hydrogen's), within a second, which may only thin it, and the precursor then has no rate. Nor has it where a form that wouldn't last crosses such a top, or loses one of two fragments other than H, sooner than it returns to the gas. Otherwise, where no form stays the surface is taken to be clean, though a few molecules may still break there, and where only another form does, whose layer wasn't calculated, the precursor has no rate. A layer is full by our own cut-off on what a further molecule gains, and a missing molecule's site is as it was before the inhibitor came. Further bonds, cross-links and reactions of a molecule's leftover ligands are left out, and only a few sorts of loss were searched. A form that has given off a by-product is assumed not to return, though on a hydroxylated oxide it might, by taking a neighbouring OH's proton.", "the_inhibitor's_fate": {"Ru(0001)": {"note": "These leave out its decomposition, which has no calculated rate.", "r²SCAN+rVV10": ["stays unless it decomposes", "stays unless it decomposes", "stays unless it decomposes"], "rev-vdW-DF2": ["stays unless it decomposes", "stays unless it decomposes", "stays unless it decomposes"], "optB88-vdW": ["stays unless it decomposes", "stays unless it decomposes", "stays unless it decomposes"]}, "SiOCH": {"r²SCAN+rVV10": ["doesn't stay by the paths that were found", "doesn't stay by the paths that were found", "doesn't stay"], "rev-vdW-DF2": ["doesn't stay by the paths that were found", "doesn't stay by the paths that were found", "doesn't stay"], "optB88-vdW": ["doesn't stay by the paths that were found", "doesn't stay by the paths that were found", "doesn't stay"], "HSE06-D3(BJ)": ["doesn't stay by the paths that were found", "doesn't stay by the paths that were found", "doesn't stay"], "ωB97M-V": ["doesn't stay by the paths that were found", "doesn't stay by the paths that were found", "doesn't stay"]}}, "log10_of_the_precursor's_uptake_on_Ru(0001)_over_that_on_SiOCH": {"without the inhibitor": {"r²SCAN+rVV10": ["18.8 to 22.8", 18.6, 15.6], "rev-vdW-DF2": ["19.1 to 22.0", 17.8, 15.0], "optB88-vdW": ["14.4 to 18.1", 14.7, 12.4], "spread": [4.7, 3.9, 3.2]}}, "at_250_C": {"the inhibitor": "By r²SCAN+rVV10, on Ru(0001) the inhibitor stays unless it decomposes, and on SiOCH it doesn't stay by the paths that were found. On Ru(0001) one more molecule would still lower the free energy, by about 0.2 eV, so a real layer may be denser, and may block better. On Ru(0001) no rate is given for the layer's loss by heat. The film's own surface is like Ru(0001), so in this model further doses of the inhibitor would fare on the film as they do there.", "without the inhibitor": "By r²SCAN+rVV10, on Ru(0001) the precursor binds by 3.2 eV and stays, and is assumed to be taken up at every collision, which is an upper limit, as any barrier on its way in is left out. On Ru(0001) its bound state already has a bond far longer than in the gas, and so is partly reacted. On SiOCH the precursor is taken up by reacting (O–H* + Ru(EtCp)₂ → O–Ru(EtCp)* + EtCpH), at under 10^-10 s⁻¹. On SiOCH part of that reaction's way has no calculated top, so the rate may be too high. Its calculated uptake is at least tenfold faster on Ru(0001) by all 3 methods."}}, "run_times": {"about": "Measured hours of all the calculations that this pair draws on, most of which other records share. A card is a GPU.", "programs": ["dft", "dft", "PET-MAD-S 1.6.0", "simple-dftd3 1.7"], "r²SCAN+rVV10": {"core_hours": 1532.45, "card_hours": 0.3}, "rev-vdW-DF2": {"core_hours": 144.81}, "optB88-vdW": {"core_hours": 149.44}, "HSE06-D3(BJ)": {"core_hours": 0.24, "card_hours": 0.1}, "ωB97M-V": {"core_hours": 0.56, "card_hours": 0.22}, "searches, and other runs": {"core_hours": 484.47, "card_hours": 0.23}}}